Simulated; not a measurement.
{"material": "amorphous Hf₅₀Si₂₃Lu₁₄Al₁₃ oxide", "nominal_atomic_percent": {"Al": 4.54, "Hf": 17.45, "Lu": 4.89, "O": 65.1, "Si": 8.03}, "how_its_cells_were_made": "The learned potential PET-MAD-S 1.6 cooled 6 melts of about 100 atoms (starting temperature 4300 to 4400 K) at 94 to 97 K/ps, with its pressure corrected to DFT's, to 45% of their starting temperature, and then to 300 K in a few ps. VASP, in r²SCAN+rVV10 without spin, then relaxed each glass's atoms and volume at 0 K. Springs kept the hot anions from pairing. So fast a quench leaves more disorder than a real glass has, and the composition may really crystallise or unmix.", "cell": "Number 4 of 6. One cell's values scatter about the glass's.", "atoms_in_the_cell": {"Al": 4, "Hf": 17, "Lu": 6, "O": 65, "Si": 8}, "structure": {"method": "A learned potential's quench, last relaxed in r²SCAN+rVV10 by our DFT code.", "cubic_cell_side_angstrom": 10.978, "positions_angstrom": {"Al": [[9.11, 0.36, 0.21], [0.45, 9.1, 0.7], [8.24, 9.08, 1.22], [0.11, 4.7, 3.11]], "Hf": [[5.23, 7.94, 3.63], [1.54, 9.71, 6.07], [2.07, 0.75, 10.46], [7.21, 2.74, 1.36], [4.41, 4.81, 10.76], [3.67, 1.68, 5.16], [3.29, 10.25, 2.47], [9.41, 3.99, 7.1], [9.66, 2.09, 4.72], [1.97, 7.49, 3.64], [10.14, 6.92, 9.15], [1.38, 6.09, 0.44], [6.8, 1.12, 6.29], [0.6, 1.13, 2.5], [5.28, 9.36, 7.02], [4.35, 2.6, 8.57], [7.12, 0.23, 9.32]], "Lu": [[3.19, 4.96, 5.37], [1.32, 1.73, 7.48], [3.49, 3.0, 1.98], [6.13, 5.78, 8.26], [10.71, 3.31, 10.85], [3.03, 7.44, 8.52]], "O": [[10.35, 5.91, 7.14], [2.08, 0.63, 5.8], [2.93, 6.18, 10.17], [1.11, 7.69, 1.85], [5.85, 2.81, 5.52], [9.57, 8.81, 8.74], [10.53, 0.47, 4.07], [3.18, 9.13, 6.91], [1.36, 5.55, 4.01], [3.64, 3.38, 4.06], [5.36, 10.22, 9.33], [8.34, 5.85, 9.2], [3.07, 4.95, 1.32], [2.81, 1.1, 3.26], [0.85, 7.77, 8.01], [5.14, 7.66, 8.08], [5.49, 3.66, 1.36], [5.14, 10.2, 3.41], [7.44, 4.58, 6.85], [0.15, 7.66, 10.67], [9.84, 9.8, 1.12], [5.75, 6.31, 10.53], [9.34, 0.31, 9.35], [10.09, 1.5, 1.14], [0.76, 7.77, 5.45], [3.57, 8.3, 2.46], [0.23, 5.28, 9.89], [6.59, 1.02, 2.18], [3.06, 0.98, 8.73], [6.98, 5.02, 4.27], [5.43, 8.7, 0.51], [7.41, 9.39, 2.74], [7.66, 10.23, 0.04], [5.9, 8.47, 5.43], [8.59, 4.12, 0.46], [10.89, 2.81, 6.37], [6.55, 4.03, 9.72], [3.85, 2.79, 10.48], [2.06, 9.52, 4.11], [9.37, 4.24, 5.05], [3.18, 2.87, 6.77], [3.12, 9.0, 10.0], [9.48, 5.51, 2.95], [8.31, 3.05, 3.16], [1.46, 10.45, 1.45], [0.6, 10.22, 10.06], [0.25, 10.63, 7.48], [5.16, 5.3, 6.18], [2.09, 5.9, 6.91], [0.47, 4.6, 1.41], [4.9, 0.32, 6.02], [5.97, 6.79, 2.21], [7.86, 7.53, 0.58], [6.13, 1.73, 8.26], [0.78, 1.98, 9.52], [3.93, 10.87, 0.57], [7.11, 10.41, 7.41], [9.2, 3.45, 9.04], [4.35, 4.63, 8.66], [0.17, 2.92, 3.47], [1.72, 2.1, 1.01], [3.73, 6.84, 4.44], [8.52, 2.13, 6.42], [7.46, 0.41, 4.52], [7.73, 1.65, 10.75]], "Si": [[4.48, 9.63, 10.56], [8.11, 4.35, 9.9], [0.74, 6.74, 6.73], [10.44, 10.17, 8.85], [6.28, 7.3, 0.71], [6.7, 10.77, 3.21], [8.46, 4.61, 3.76], [6.34, 4.37, 5.64]]}}, "density": {"method": "The volume that VASP's r²SCAN+rVV10 gave after the learned potential's quench.", "known_error": "It was 4% from the measured density (root mean square) in 45 oxide glasses and dense films.", "g_per_cm3": 6.85}, "thermal_conductivity": {"method": "Calculated by the harmonic theory of Allen and Feldman, in r²SCAN+rVV10 without spin, by our plane-wave PAW DFT code. That relaxed the cell's atoms again at its volume, to 0.003 eV/Å, and found its force constants by perturbation theory, at 500 eV and Γ. They were interpolated to 4×4×4 wavevectors, with the long-ranged forces of the Born charges. A mode's diffusivity sums its couplings to the others by the heat flux, and we gave that sum's delta function a Gaussian's standard deviation of 1.2 meV, which is four spacings of the lower half of the modes. The modes have Bose–Einstein statistics, and the structure is frozen at every temperature. Anharmonicity, the long free paths of sound waves, any electrons' heat and a film's interfaces are left out.", "known_error": "It usually reads low, and it failed its check on films. For about 55 bulk oxide glasses at room temperature, it gave a median 0.8 of the measured value, and 0.65 to 1.1 for eight in ten. About a quarter of those were measured as diffusivities, which we multiplied by our own heat capacities. For 19 oxide and nitride films the median was 0.8 too, but that range was 0.5 to 1.6, and it predicted the changes between one laboratory's films no better than assuming none. In–Zn and In–Ga–Zn oxides read 0.45 to 0.75, and no oxide of Hf or Zr could be checked. Other temperatures are nearly unchecked, and the cold values can be much lower still, as Si₃N₄'s was at 100 K.", "cautions": ["Some of these results are doubtful; see the notes after them."], "at_300_k_w_per_m_k": 0.612, "along_x_y_and_z_at_300_k_w_per_m_k": [0.612, 0.601, 0.625], "by_temperature_w_per_m_k": {"100 K": 0.317, "150 K": 0.423, "200 K": 0.505, "250 K": 0.567, "300 K": 0.612, "400 K": 0.672, "500 K": 0.707, "600 K": 0.729}, "notes_on_the_results": {"cautions": ["In this cell, some interpolated modes away from Γ are imaginary, and are left out.", "In this cell, halving or doubling the Gaussian changes the value at 100 K by 11%."]}}, "dielectric_response": {"method": "Perturbation theory in r²SCAN+rVV10 by our DFT code, on a shifted 2×2×2 mesh, with the ions' part from the harmonic modes at Γ. One soft mode can dominate that part in a cell.", "known_error": "These weren't themselves checked against measurements. In 356 oxide cells both constants were a median 2% above those of a method in VASP, whose static constant erred by about 25% against measured oxides. That one was 1.6 to 1.8 times too high for five of nine films with much La or Zr, and only 0.4 to 0.6 of the four highest measured constants, those of Nb₂O₅, SrTa₂O₆, LaLuO₃ and a bismuth borate.", "electronic_dielectric_constant": 3.43, "static_dielectric_constant": 11.5, "mean_born_charges_e": {"Al": 2.93, "Hf": 4.64, "Lu": 3.68, "O": -2.14, "Si": 3.31}}, "run_times": ["r²SCAN+rVV10 relaxation, perturbation theory with a field and Allen–Feldman sums in our DFT code (100 atoms): 523 s on 16 vCPUs (AMD EPYC)."]}